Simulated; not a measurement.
{"material": "amorphous Al₄₉B₃₉Si₁₂ oxynitride with 35% N", "family": "silicate glasses and oxynitrides", "design": {"base": "Al", "second": "B", "second_percent": 39, "third": "Si", "third_percent": 12, "fourth": null, "fourth_percent": 0, "nitrogen": 35}, "nominal_atomic_percent": {"Al": 21.05, "B": 16.76, "N": 19.96, "O": 37.07, "Si": 5.16}, "method": "One cell of this glass, which learned potentials quenched from the melt and DFT then relaxed. One cell's values scatter about the glass's. Springs kept the hot anions from pairing. So fast a quench leaves more disorder than a real glass has, and the composition may really crystallise or unmix. VASP then calculated the cells in r²SCAN+rVV10 at one k-point, without spin. A cell counts as relaxed if no force is over 0.15 eV/Å. A learned potential proposes how the ions follow a strain or a field, and directions in which it slides are pinned. That can leave one cell's modulus a fifth too high. The moduli are Voigt's averages, an upper bound. Neighbours are counted within 1.32 times the cation's usual distance to its three nearest anions, and their means are over the cations. The mean bond length averages each kind of bond's median. The formation energy is from the elements' crystals and molecules, whose runs had their own cutoff and k-meshes, with no correction. The electrons' responses are plain r²SCAN's. The spectrum is of independent electrons on a finer mesh, with the empty bands raised by HSE06's shift. Tauc's line is fitted where α is 30,000 to 200,000 per cm, and no gap is given where it ends well below the cells' lowest transitions. The index is at 633 nm, from ε∞ in a finite field, with that spectrum's dispersion.", "check_against_measurements": {"summary": "Against measurements on dense films and bulk glasses of oxides and oxynitrides, this method's mean error, and its root-mean-square error in a change, were: density 1% low and 5% (45 cases); Young's modulus 18% low and 21% (29 cases); index 1% high and 3% (34 cases); dielectric constant κ 3% low and 37% (76 cases); Tauc gap 13% low and 23% (31 cases, and 1 with no value). Over amorphous materials of all sorts, they were 1% high and 2% for 50 bond lengths, and 1% high and 13% for 53 coordination numbers. No formation energy or thermal conductivity was compared.", "properties": {"density": {"bar": "met", "least_change_taken_as_resolved": "12%"}, "Young's modulus": {"bar": "missed, with an error in a change of 21% (23% among films), against a bar of 11% and 64% for predicting no change", "least_change_taken_as_resolved": "26%"}, "refractive index": {"bar": "missed, with an error in a change of 4.1% among films, against a bar of 3.5% and 19% for predicting no change", "least_change_taken_as_resolved": "7%"}, "dielectric constant κ": {"bar": "missed, with an error in a change of 37% (45% among films), against a bar of 15% and 90% for predicting no change", "least_change_taken_as_resolved": "57%"}, "Tauc gap": {"bar": "missed, with an error in a change of 23%, against a bar of 9% and 39% for predicting no change", "least_change_taken_as_resolved": "26%"}, "mean bond length": {"bar": "missed, with an error in a change of 2.7% among films, against a bar of 2% and 22% for predicting no change", "least_change_taken_as_resolved": "4%"}, "mean coordination number": {"bar": "missed, with an error in a change of 13% (15% among films), against a bar of 10% and 69% for predicting no change", "least_change_taken_as_resolved": "17%"}}}, "atoms_in_the_cell": {"Al": 21, "B": 17, "N": 20, "O": 37, "Si": 5}, "density_g_per_cm3": 2.744, "youngs_modulus_gpa": 152.497, "mean_coordination": 3.837, "mean_bond_length_angstrom": 1.69, "formation_energy_ev_per_atom": -2.221, "static_dielectric_constant": 7.175, "refractive_index": 1.766, "tauc_gap_ev": 4.817, "bulk_modulus_gpa": 124.269, "shear_modulus_gpa": 58.857, "electronic_dielectric_constant": 3.051, "hse06_gap_between_levels_at_gamma_ev": 4.231, "failures": [], "structure_from_the_learned_potential": {"cubic_cell_side_angstrom": 10.218, "positions_angstrom": {"Al": [[3.731, 8.717, 8.869], [4.491, 5.905, 7.156], [3.383, 0.791, 6.524], [7.161, 4.859, 3.521], [7.144, 8.373, 3.675], [1.813, 3.364, 0.305], [9.001, 4.316, 1.012], [8.19, 2.18, 5.526], [0.836, 9.442, 0.229], [9.629, 1.611, 1.628], [6.117, 0.522, 5.591], [4.26, 9.098, 3.542], [5.624, 4.824, 0.628], [1.474, 6.309, 3.844], [5.129, 1.711, 3.677], [9.336, 7.659, 8.547], [7.663, 0.116, 0.612], [3.213, 1.087, 9.551], [4.77, 8.227, 6.131], [2.413, 0.868, 2.441], [4.897, 6.219, 3.769]], "B": [[6.894, 4.051, 8.208], [6.931, 1.444, 8.311], [7.963, 1.189, 3.114], [3.374, 4.924, 2.479], [6.939, 6.419, 9.551], [1.455, 2.463, 7.68], [5.204, 2.67, 9.565], [6.282, 4.412, 5.629], [0.089, 4.143, 4.852], [8.631, 4.533, 6.338], [3.423, 3.873, 8.678], [1.076, 3.891, 2.582], [0.003, 6.963, 1.214], [9.318, 3.493, 8.465], [0.469, 6.153, 6.437], [6.773, 2.802, 1.877], [1.641, 8.398, 2.626]], "N": [[7.671, 4.123, 5.263], [0.769, 4.607, 3.74], [9.905, 5.044, 5.935], [0.28, 7.662, 10.086], [2.462, 2.719, 8.761], [0.835, 7.261, 2.354], [7.694, 1.681, 1.706], [8.274, 4.083, 7.628], [7.054, 1.379, 4.196], [6.393, 2.757, 8.724], [0.244, 3.25, 1.614], [1.273, 6.935, 5.592], [7.034, 8.989, 1.785], [2.573, 8.364, 3.734], [7.263, 4.192, 1.768], [4.588, 1.461, 5.386], [4.404, 3.923, 9.758], [5.692, 9.059, 4.804], [1.751, 1.66, 6.557], [0.743, 9.669, 5.256]], "O": [[1.601, 1.536, 3.808], [4.625, 5.169, 2.047], [0.189, 2.993, 7.84], [4.489, 6.617, 5.501], [1.433, 5.079, 9.951], [9.272, 6.006, 1.218], [7.264, 0.458, 9.156], [7.084, 1.291, 6.899], [6.791, 6.571, 3.642], [4.822, 1.515, 10.108], [4.092, 0.46, 2.811], [9.274, 0.828, 3.197], [2.717, 7.237, 8.844], [6.725, 5.081, 9.263], [0.315, 6.427, 7.863], [9.306, 8.833, 7.333], [8.412, 8.71, 4.814], [2.266, 1.672, 0.893], [3.133, 5.671, 3.581], [7.736, 7.267, 8.97], [4.913, 7.586, 7.759], [2.223, 9.793, 9.483], [9.593, 0.23, 0.475], [9.057, 3.383, 9.769], [3.179, 9.078, 6.153], [9.907, 2.811, 4.997], [6.126, 6.648, 0.462], [4.05, 0.164, 8.05], [4.822, 7.722, 2.54], [5.494, 2.679, 2.289], [1.575, 9.561, 1.877], [2.415, 4.072, 1.989], [5.554, 4.542, 4.46], [4.709, 8.796, 0.119], [3.291, 4.783, 7.674], [5.914, 4.71, 6.924], [9.304, 0.868, 5.943]], "Si": [[1.39, 6.495, 9.231], [1.891, 8.502, 5.294], [9.403, 9.424, 5.845], [5.695, 8.151, 1.174], [0.727, 1.251, 5.205]]}}, "structure_relaxed_by_dft": {"cubic_cell_side_angstrom": 10.218, "positions_angstrom": {"Al": [[3.731, 8.719, 8.87], [4.495, 5.901, 7.155], [3.379, 0.793, 6.521], [7.161, 4.854, 3.519], [7.149, 8.362, 3.666], [1.815, 3.368, 0.311], [8.999, 4.313, 1.01], [8.194, 2.181, 5.528], [0.836, 9.441, 0.225], [9.641, 1.602, 1.623], [6.122, 0.542, 5.588], [4.258, 9.102, 3.571], [5.622, 4.838, 0.622], [1.484, 6.305, 3.848], [5.118, 1.711, 3.679], [9.339, 7.663, 8.548], [7.663, 0.117, 0.608], [3.197, 1.085, 9.54], [4.8, 8.233, 6.145], [2.414, 0.859, 2.431], [4.901, 6.212, 3.771]], "B": [[6.88, 4.07, 8.199], [6.924, 1.461, 8.318], [7.972, 1.184, 3.114], [3.384, 4.91, 2.484], [6.935, 6.438, 9.559], [1.446, 2.471, 7.669], [5.196, 2.672, 9.566], [6.278, 4.396, 5.628], [0.083, 4.15, 4.84], [8.623, 4.535, 6.345], [3.41, 3.884, 8.688], [1.08, 3.872, 2.592], [0.002, 6.955, 1.224], [9.314, 3.515, 8.461], [0.471, 6.14, 6.44], [6.775, 2.799, 1.872], [1.647, 8.388, 2.625]], "N": [[7.669, 4.116, 5.269], [0.77, 4.607, 3.735], [9.891, 5.049, 5.927], [0.28, 7.656, 10.091], [2.443, 2.728, 8.76], [0.839, 7.252, 2.359], [7.705, 1.684, 1.705], [8.267, 4.119, 7.641], [7.058, 1.395, 4.193], [6.385, 2.77, 8.729], [0.24, 3.25, 1.624], [1.287, 6.923, 5.606], [7.033, 8.999, 1.789], [2.574, 8.347, 3.735], [7.256, 4.192, 1.757], [4.584, 1.468, 5.386], [4.393, 3.932, 9.769], [5.714, 9.067, 4.809], [1.748, 1.667, 6.549], [0.763, 9.669, 5.261]], "O": [[1.599, 1.535, 3.793], [4.633, 5.175, 2.049], [0.174, 2.993, 7.826], [4.518, 6.625, 5.502], [1.44, 5.08, 9.969], [9.271, 5.999, 1.226], [7.254, 0.464, 9.157], [7.09, 1.318, 6.896], [6.792, 6.565, 3.636], [4.801, 1.516, 10.103], [4.089, 0.453, 2.818], [9.289, 0.822, 3.194], [2.713, 7.245, 8.861], [6.704, 5.101, 9.265], [0.314, 6.414, 7.874], [9.303, 8.806, 7.307], [8.44, 8.681, 4.783], [2.249, 1.663, 0.886], [3.137, 5.661, 3.587], [7.742, 7.281, 8.983], [4.914, 7.584, 7.772], [2.214, 9.791, 9.467], [9.592, 0.218, 0.474], [9.067, 3.388, 9.769], [3.204, 9.081, 6.137], [9.902, 2.81, 4.986], [6.122, 6.667, 0.476], [4.048, 0.166, 8.05], [4.828, 7.73, 2.56], [5.498, 2.67, 2.296], [1.589, 9.552, 1.864], [2.43, 4.046, 1.996], [5.55, 4.539, 4.456], [4.689, 8.798, 0.132], [3.281, 4.802, 7.685], [5.913, 4.708, 6.928], [9.304, 0.855, 5.92]], "Si": [[1.387, 6.494, 9.239], [1.902, 8.489, 5.298], [9.417, 9.409, 5.824], [5.688, 8.167, 1.187], [0.722, 1.255, 5.196]]}}, "run_times": ["melt and quench on the learned potential PET-MAD-S 1.6 (with VASP's single points, to correct its pressure), 6 runs (98 to 100 atoms): 5,649 to 6,033 s each on 4 vCPUs (AMD EPYC).", "r²SCAN+rVV10 relaxation in VASP, 6 runs (98 to 100 atoms): 237 to 486 s each on 16 vCPUs (AMD EPYC, Intel Xeon).", "r²SCAN response to a field in VASP, 4 runs (98 to 100 atoms): 485 to 1,083 s each on 16 vCPUs (AMD EPYC, Intel Xeon).", "r²SCAN+rVV10 force constants in VASP, 4 runs (98 to 100 atoms): 467 to 598 s each on 16 vCPUs (AMD EPYC).", "r²SCAN+rVV10 elastic constants in VASP, 6 runs (98 to 100 atoms): 539 to 1,055 s each on 16 vCPUs (AMD EPYC, Intel Xeon).", "HSE06 levels in VASP, 4 runs (98 to 100 atoms): 101 to 133 s each on 16 vCPUs (AMD EPYC, Intel Xeon).", "r²SCAN optical spectrum in VASP, 4 runs (98 to 100 atoms): 388 to 506 s each on 16 vCPUs (AMD EPYC, Intel Xeon)."]}